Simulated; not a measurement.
{"formula": "Y2MgAg3", "space_group": "P-3m1", "property": "relaxed structure and formation energy", "method": {"name": "r²SCAN", "program": "dft", "known_error": "On alloys and other crystals with few anions or none in our tests, it missed measured formation enthalpies by 0.05 eV per atom and volumes by 1.5% on average. Its competing phases and elements may have used any of our builds. Put on one zero, their energies agreed within 0.13 meV per atom in nine of ten, but about one magnetic run in fifty ended in another state."}, "notes": ["A learned potential took the relaxation's first steps, and DFT finished it. No distortion of lower symmetry was looked for, except any that an order of spins or orbitals brings, so the crystal may be unstable against one.", "The hull is built from a list of measured and predicted phases of these elements, in the same method. Most of those were relaxed by a learned potential and then loosely by DFT, which in a few left the potential's cell as it was.", "In our tests the cohesive energies of 22 transition metals missed by 0.4 eV per atom on average, and a compound carries its elements' errors in proportion.", "The states at the Fermi level are averaged over about 0.1 eV.", "A label such as Y1 counts that element's sites, in the structure's order.", "The formation energy is relative to hcp Y (ferromagnetic in r²SCAN, unlike the real metal; the moments lower that metal by about 40 meV per Y atom), hcp Mg and fcc Ag.", "Our list of phases has no other structure of this formula, so none was compared."], "values": {"formation_energy_eV_per_atom": -0.29, "energy_above_hull_meV_per_atom": 13, "cohesive_energy_eV_per_atom": 3.38, "band_gap_eV": 0.0, "states_at_fermi_level_per_eV_per_atom": 0.62, "unenhanced_sommerfeld_coefficient_mJ_per_K2_per_mol_of_atoms": 1.45, "density_g_per_cm3": 6.58, "volume_Å3_per_atom": 22.1, "magnetic_order": "none", "dimensions_of_bonding": 3, "is_polar": false, "nearest_neighbours_Å": {"Mg–Ag": 2.94, "Y–Ag": 3.01}, "neighbours": {"Y1": "8 Ag (6 at 3.06 and 2 at 3.11 Å) and 6 Y at 3.62 Å", "Y2": "8 Ag (2 at 3.02 and 6 at 3.03 Å) and 6 Mg at 3.52 Å", "Y3": "8 Ag at 3.01 to 3.21 Å, 3 Mg at 3.47 Å and 3 Y at 3.62 Å", "Mg": "8 Ag at 2.94 to 3.09 Å and 6 Y (3 at 3.47 and 3 at 3.52 Å)", "Ag1": "5 Y (1 at 3.02, 3 at 3.03 and 1 at 3.11 Å), 3 Mg at 3.06 Å and 6 Ag at 3.56 Å", "Ag2": "4 Mg (1 at 2.94 and 3 at 3.08 Å), 4 Y (1 at 3.01 and 3 at 3.03 Å) and 6 Ag (3 at 3.43 and 3 at 3.56 Å)", "Ag3": "7 Y (3 at 3.06, 3 at 3.11 and 1 at 3.21 Å), 1 Mg at 3.09 Å and 6 Ag (3 at 3.54 and 3 at 3.56 Å)"}, "lowest_mixture_of_other_formulas": [{"formula": "YMgAg2", "space_group": "Fm-3m", "share_of_atoms": 0.667, "formation_energy_eV_per_atom": -0.294, "structure_is_from": "the Materials Project"}, {"formula": "YAg", "space_group": "Pm-3m", "share_of_atoms": 0.333, "formation_energy_eV_per_atom": -0.323, "structure_is_from": "the Materials Project"}], "energy_above_that_mixture_meV_per_atom": 13}, "structure": {"cell": {"a": 4.997, "c": 12.26}, "sites": [["Y", "1a", 0, 0, 0], ["Y", "1b", 0, 0, 0.5], ["Y", "2d", "1/3", "2/3", 0.1785], ["Mg", "2d", "1/3", "2/3", 0.6643], ["Ag", "2c", 0, 0, 0.2537], ["Ag", "2d", "1/3", "2/3", 0.4242], ["Ag", "2d", "1/3", "2/3", 0.9163]], "relaxed_in": "r²SCAN", "before_relaxation": {"source": "a calculated one from the Alexandria database", "space_group": "P-3m1", "cell": {"a": 5.038, "c": 12.284}, "sites": [["Y", "1a", 0, 0, 0], ["Y", "1b", 0, 0, 0.5], ["Y", "2d", "1/3", "2/3", 0.1782], ["Mg", "2d", "1/3", "2/3", 0.665], ["Ag", "2c", 0, 0, 0.2538], ["Ag", "2d", "1/3", "2/3", 0.4238], ["Ag", "2d", "1/3", "2/3", 0.9161]]}}, "notes_on_the_results": {"notes": ["The relaxed crystal is itself among the listed phases, one from Alexandria.", "No lower state came from starting with parallel or opposed spins."]}, "run_times": {"relaxation_and_ground_state": ["The learned potential PET-MAD, first guess at the structure, which DFT may not use (12 atoms): 18 s on 4 vCPUs (Intel Xeon).", "r²SCAN single point, 9 runs (12 atoms): from 5 s (144 k-points, light settings) to 34 s (144 k-points, spin-polarised, light settings) on 4 vCPUs, summing to 2.2 min.", "r²SCAN single point, 2 runs (24 atoms, 72 k-points, spin-polarised, light settings): 21 to 24 s each on 16 vCPUs (AMD EPYC).", "r²SCAN relaxation (12 atoms, 144 k-points, 5 steps): 18 s on 16 vCPUs (AMD EPYC).", "r²SCAN single point with band energies (12 atoms, 243 k-points, bands at 110 k-points): 15 s on 16 vCPUs (AMD EPYC).", "Together these used 31 vCPU-minutes."]}}